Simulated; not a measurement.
{"formula": "Cs3KPo2", "space_group": "P-4m2", "property": "refractive index and optical absorption", "method": {"name": "r²SCAN+rVV10 by independent particles, moved to HSE06's gap, without excitons, local fields, phonons or spin–orbit coupling", "program": "dft", "known_error": "In our tests on 54 crystals with direct gaps over 1.2 eV, it missed the refractive index measured below the gap by 3% on average, while Abbe numbers were about a quarter too high, and absorption near the edge was often only half the measured."}, "notes": ["If p, d or f levels of Po form a band edge, spin–orbit coupling mixes them, which can brighten a weak or forbidden transition, though not one that parity forbids.", "The onsets share the error of HSE06's gap. We have no test against measurement on compounds of Po or At, and in our tests on 56 of Tl, Pb or Bi, HSE06 without spin–orbit coupling missed the measured gap by 0.5 eV on average, and was usually too wide.", "The remaining notes are on the crystal's structure and ground state.", "Nearly all the compounds of Po from which the hull is built are copies of like elements' compounds, so a missing competing phase is likelier than usual.", "Without spin–orbit coupling, the gap in r²SCAN+rVV10 of a compound of Pb, Bi or Po can be far wider than the real one, as it is in PbTe and Bi₂Te₃.", "With spin–orbit coupling a gap in r²SCAN+rVV10 is usually too narrow, so it needn't be nearer the real one than the gap without."], "caution": "Some of these results are doubtful; see the notes after them.", "values": {"refractive_index_at_long_wavelengths": 1.98, "electronic_permittivity": 3.92, "refractive_index_at_589_nm": 2.17, "refractive_index_at_589_nm_by_polarisation": {"across c": 2.16, "along c": 2.17}, "birefringence_at_long_wavelengths": 0.001, "birefringence_at_589_nm": 0.003, "abbe_number": null, "onset_of_direct_absorption_at_1_per_μm_eV": 2.54, "onset_above_band_gap_eV": 0.48, "onset_of_direct_absorption_at_10_per_μm_eV": 3.14, "direct_absorption_at_589_nm_per_μm": 0, "efficiency_of_an_ideal_solar_cell_0.5_μm_thick_by_direct_absorption_percent": 9.4}, "structure": {"cell": {"a": 6.284, "c": 8.876}, "sites": [["Cs", "1a", 0, 0, 0], ["Cs", "1b", 0.5, 0.5, 0], ["Cs", "1c", 0.5, 0.5, 0.5], ["K", "1d", 0, 0, 0.5], ["Po", "2g", 0, 0.5, 0.261]], "relaxed_in": "r²SCAN+rVV10", "starting_structure": "a guess, made by putting other elements into another crystal's structure, with its cell estimated from like compounds, by learned potentials and a fit to DFT's volumes"}, "ground_state": {"method": "r²SCAN+rVV10", "program": "dft", "energy_above_hull_meV_per_atom": 56, "magnetic_order": "none"}, "notes_on_the_results": {"notes": ["Every transition is moved up by 0.43 eV, which makes the least direct gap 2.17 eV, as in HSE06. The band gap in HSE06 is 2.06 eV, and without phonons nothing is absorbed between the two.", "The transition across r²SCAN+rVV10's least direct gap, at Γ, is forbidden or nearly so: its Kane energy 2|p|²/m is under 0.01 eV. The first transition at that point whose mean Kane energy is 1 eV or more lies 0.36 eV higher.", "Direct absorption that is under 1 per μm, but can still matter in a thick piece, begins at the least direct gap of 2.17 eV.", "The polarisations' onsets lie close together: their spread, from where one reaches 1 per μm to where all do, is 0.01 eV.", "Up to 9 eV, the mean ε₂, smoothed by 0.1 eV, has peaks of 5.8 at 3.7 eV, 7.3 at 4.7 eV and 3.8 at 7.0 eV.", "The mean index rises by 0.3053 from 656 to 486 nm, for an Abbe number of 3.8, which doesn't count, since the crystal absorbs at or near those wavelengths.", "Sunlight (AM1.5G) offers 13.3 mA/cm² above the band gap of 2.06 eV, of which a film 500 nm thick on a mirror, with no reflection at its front, absorbs 5.9 by direct transitions. With only the radiative loss of a perfect absorber with that gap, a film's efficiency would be 9.4%.", "Spin–orbit coupling, which is left out, narrows the least direct gap by 0.58 eV, and may move the onsets by as much. The absorption at 589 nm could then be much stronger. A solar cell's efficiency could be far from this one."]}, "run_times": {"this_property": ["HSE06 single point (6 atoms, 32 k-points): 23 s on 16 vCPUs (Intel Xeon).", "r²SCAN+rVV10 single point with independent-particle optics, 2 runs (6 atoms, 64 k-points): 46 s (1 k-point for the optics, 17 empty bands) and 3.5 min (56 empty bands, k·p interpolation between the k-points) on 4 vCPUs (Intel Xeon).", "Together these used 23 vCPU-minutes."]}}